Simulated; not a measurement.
{"film": "hydrogenated amorphous silicon nitride (SiN:H) with 20% H", "gas": "NH₃", "bond": "Si–H", "reaction": "Si–H + NH₃ → Si–NH₂ + H₂", "method": "Plane-wave PAW DFT in VASP 6.6.1, at Γ, in fixed periodic cells with one molecule and no spin. The learned potential PET-MAD, with D3(BJ), proposed paths from each bond's roomiest sides, chose the bonds that DFT repeats, and chose the optimiser's steps. r²SCAN+rVV10 converged every minimum and saddle on its own forces at 400 eV, and relaxed down both sides of each saddle. Vibrations, and the energies that an outcome or a doubt quotes, are also at those settings. The other energies are single points at those structures, at 600 eV and with harder PAW datasets for most non-metals, in r²SCAN+rVV10, r²SCAN, rev-vdW-DF2 and PBE0-D3(BJ), of which the last three may prefer other structures. The top and the products were also tried as a triplet and with opposed spins, in r²SCAN+rVV10.", "cells": "The film is modelled by 5 periodic cells, with no surface, which were chosen from 12 for a low energy and a wide gap. Each was built from chosen groups, with no dangling bond, by Wooten, Winer and Weaire's bond switching on our own rough springs, at a chosen 2.5 g/cm³, so its chemistry is assumed, and a deposited film has more defects. The learned potential PET-MAD-S 1.6 then relaxed each, with or without a brief anneal, and kept whichever of 40 or more local disturbances lowered it, and r²SCAN+rVV10 relaxed it to zero stress. Relaxing them left one twofold N, in the fourth. This record uses 5 of them, with their atoms relaxed again in VASP.", "atoms_in_a_cell": {"Si": 44, "N": 62, "H": 26}, "check_against_measurements": "These reactions missed our check against the literature, which is thin, and covers only H₂O and H₂ at Si–O, Ge–O, Si–Si and Si–N. With zero-point energies, r²SCAN+rVV10's lowest energies of reaction were 0.5 to 1.6 eV under four measured enthalpies, in silica, a sodium silicate and amorphous silicon, with one sign right. That mean error of 1.1 eV, or 530% of their size, misses both our first mark of 35% and the looser 0.3 eV that replaced it. Looking afterwards, we found each measured value between our lowest and typical ones, so these quickly made cells' most strained bonds are probably weaker than those that such measurements see. Only two of three measured orders were right, as H₂ came out harder to free from silicon than from its nitride. Two barriers met their mark of 25% on average, which says little: H₂'s release from silicon was 36% too high, and SiO₂'s typical barrier for H₂O matched a value that a model only extrapolates from the growth of cracks.", "known_errors": "In 14 such reactions of small molecules, all four functionals put the top too low against CCSD(T), by 0.16 to 0.23 eV on average (12 to 18%). So their agreement doesn't bound the error, and a rate may be 10³ to 10⁴ times too high at 25 °C, though tunnelling would raise the true one. Their energies of reaction were 0.03 to 0.05 eV off (4 to 8%). At 26 bonds in films, none of them a sulphide or selenide, our second DFT code agreed in r²SCAN+rVV10 to about 0.01 eV (1 to 2%). So did a 2×2×2 mesh, but for In₂O₃ and silicon's Si–Si, where it was 0.05 to 0.08 eV higher (3 to 13%). The search can miss the molecule's lowest pose near a bond, which leaves a barrier too low. The rest is by the learned potential. In a cell twice as wide, tops moved by 0.05 eV on average (3%) and products by 0.08 eV (13%), mostly down. The choice of random bonds leaves a typical value unsure by about 0.2 eV (11% of a top, and 27% of an energy of reaction), and a lowest value depends on these cells' few most strained bonds. In eight cases of silicon's compounds with no metal, a search with twice the effort moved no lowest or median top or energy of reaction by over 0.07 eV (7% of their mean size).", "definitions": "The molecule H–Y splits across one of the film's bonds M–X, to give M–Y and X–H. Here M is Si, X is H, and Y is the molecule's N. Energies over the free gas include the strain of making room in a cell of fixed volume, which a surface would spare, and which can outweigh the bonds' own energies in a dense film or for a large molecule. The molecule reacts alone, inside the film. A second molecule, a surface, a charge or a radical can lower the barrier greatly. Other reactions, as where H goes to an atom that isn't bonded to M, weren't searched, and may be easier or end lower. These products too may lie lower once they have moved further apart. The top is the path's highest saddle, and the barrier counts from the lowest minimum found before it, which is usually the intact molecule near the bond or bound to M. Its way through the film to that minimum isn't included, and may be the slower step. The potential also proposed other forms of the molecule and of the products near the path's two ends, and the ways between those and the path weren't followed. The energy of reaction is that of the products' lowest form found, with the molecule that leaves taken to the gas. Where the film relaxed lower once the gas was taken away, energies count from that. Rates are for one bond, by harmonic transition-state theory, with no tunnelling or back reaction. Only the molecule, M, X and X's own H vibrate, none more softly than 60 cm⁻¹. A prefactor goes with the barrier as given, and so holds the zero-point term. The rate at 1 bar is the rate once there times the chance that a molecule is there, in equilibrium with an ideal gas, and free energies have each gas at 1 bar. The film needn't last at these temperatures.", "search": "The cells have 40 such bonds. The potential searched 40 at random. At the random ones it found a saddle at 36, no path at 3 and products that didn't last at 1. Those counts aren't DFT's.", "summary_eV": {"the lowest top over the free gas": {"r²SCAN+rVV10": 0.77, "r²SCAN": 1.07, "rev-vdW-DF2": 0.78, "PBE0-D3(BJ)": 0.77}, "the barrier at the bond with the lowest top": {"r²SCAN+rVV10": 1.43, "r²SCAN": 1.48, "rev-vdW-DF2": 1.42, "PBE0-D3(BJ)": 1.45}, "the lowest energy of reaction": {"r²SCAN+rVV10": -0.93, "r²SCAN": -0.75, "rev-vdW-DF2": -0.9, "PBE0-D3(BJ)": -0.87}, "a typical top over the free gas": {"r²SCAN+rVV10": 1.84, "r²SCAN": 2.13, "rev-vdW-DF2": 1.84, "PBE0-D3(BJ)": 1.79, "note": "It's over 3 bonds. A doubt at one of them: With the gas taken from the path's start, the film relaxes to a form 0.11 eV over its first, so energies over the bare film may be too high by as much, and the barrier off by as much."}, "a typical barrier": {"r²SCAN+rVV10": 2.21, "r²SCAN": 2.24, "rev-vdW-DF2": 2.11, "PBE0-D3(BJ)": 2.22, "note": "It's over 3 bonds. A doubt at one of them: With the gas taken from the path's start, the film relaxes to a form 0.11 eV over its first, so energies over the bare film may be too high by as much, and the barrier off by as much."}, "a typical energy of reaction": {"r²SCAN+rVV10": -0.42, "r²SCAN": -0.25, "rev-vdW-DF2": -0.33, "PBE0-D3(BJ)": -0.38, "note": "It's over 3 bonds. A doubt at one of them: With the gas taken from the path's start, the film relaxes to a form 0.11 eV over its first, so energies over the bare film may be too high by as much, and the barrier off by as much."}}, "methods_agree_on": {"the sign of the lowest energy of reaction": true, "the sign of a typical energy of reaction": true, "the order of the bonds' tops": false, "the order of their energies of reaction": true}, "bonds": [{"cell": 2, "atoms_M_and_X": [17, 108], "chosen_for": "being typical", "outcome": "The path has one saddle. The barrier counts from another minimum of the molecule's, which lies 1.62 eV under the path's start.", "over_the_free_gas_and_the_bare_film_eV": {"before the top": {"r²SCAN+rVV10": -0.23, "r²SCAN": 0.04, "rev-vdW-DF2": -0.08, "PBE0-D3(BJ)": -0.28}, "top": {"r²SCAN+rVV10": 1.78, "r²SCAN": 2.08, "rev-vdW-DF2": 1.78, "PBE0-D3(BJ)": 1.7}, "products": {"r²SCAN+rVV10": -0.39, "r²SCAN": -0.21, "rev-vdW-DF2": -0.33, "PBE0-D3(BJ)": -0.34}}, "barrier_eV": {"r²SCAN+rVV10": 2.02, "r²SCAN": 2.04, "rev-vdW-DF2": 1.86, "PBE0-D3(BJ)": 1.98}, "r²SCAN+rVV10": {"zero-point_energies_to_add_eV": {"before the top": 0.11, "top": -0.01, "products": -0.17}, "top's_imaginary_wavenumber_with_the_rest_of_the_film_held_per_cm": 245, "bare_film": {"M's_neighbours_Å": "H 1.48, N 1.73, N 1.74, N 1.81", "X's_neighbours_Å": "Si 1.48", "distances_Å": {"M–X": 1.48}, "Bader_charges": {"M": 2.97, "X": -0.68}, "gap_at_Γ_eV": {"r²SCAN+rVV10": 4.42, "PBE0-D3(BJ)": 6.19}}, "before the top": {"distances_Å": {"M–X": 1.48, "M–Y": 3.49, "Y–H": 1.03, "X–H": 2.75}, "Bader_charges": {"M": 2.97, "X": -0.68, "Y": -1.27, "H": 0.44}, "Y's_neighbours_Å": "H 1.02, H 1.02, H 1.03", "gap_at_Γ_eV": {"r²SCAN+rVV10": 4.48, "PBE0-D3(BJ)": 6.17}}, "top": {"distances_Å": {"M–X": 2.54, "M–Y": 1.84, "Y–H": 1.14, "X–H": 1.22}, "Bader_charges": {"M": 3.07, "X": -0.58, "Y": -1.49, "H": 0.44}, "gap_at_Γ_eV": {"r²SCAN+rVV10": 3.8, "PBE0-D3(BJ)": 5.44}}, "products": {"distances_Å": {"M–Y": 1.73}, "Bader_charges": {"M": 3.08, "Y": -1.64}, "Y's_neighbours_Å": "H 1.01, H 1.02, Si 1.73", "gap_at_Γ_eV": {"r²SCAN+rVV10": 4.33, "PBE0-D3(BJ)": 6.1}}, "atoms_about_M_at_the_top_Å": "Si(M) 0.00 0.00 0.00; N -0.92 -1.08 0.96; N 0.88 0.80 1.25; N -0.91 0.78 -1.29; N(Y) 1.38 -0.52 -1.10; H(H) 1.70 0.58 -1.19; H 1.51 1.53 0.91; H 1.07 -0.81 -2.02; H 2.12 -1.13 -0.77; H(X) 1.50 1.77 -1.04; H -0.19 2.62 0.68; Si -0.23 2.35 -1.63; Si -2.60 -1.28 0.51; H 0.95 -2.87 0.18; N -0.46 -2.44 -1.98; N -0.19 3.20 -0.15; H 3.21 -0.56 0.38; H -0.03 -2.13 -2.86; N 0.64 2.22 -3.13; H 2.32 3.29 -1.27; H 3.87 1.32 -2.76; N 2.26 4.08 -1.93", "rates": {"25 °C": {"log10_prefactor_per_s": 14.2, "log10_rate_once_there_per_s": -19.8, "log10_rate_at_1_bar_per_s": -25.1, "its_range_over_the_methods": [-30.2, -23.7], "free_energy_of_reaction_eV": -0.4}, "400 °C": {"log10_prefactor_per_s": 13.1, "log10_rate_once_there_per_s": -2.0, "log10_rate_at_1_bar_per_s": -8.7, "its_range_over_the_methods": [-10.9, -8.1], "free_energy_of_reaction_eV": -0.27}, "900 °C": {"log10_prefactor_per_s": 12.7, "log10_rate_once_there_per_s": 4.1, "log10_rate_at_1_bar_per_s": -2.9, "its_range_over_the_methods": [-4.1, -2.5], "free_energy_of_reaction_eV": -0.16}}}, "doubts": ["Some of these results are doubtful; see the notes after them."], "notes_on_the_results": {"doubts": ["With the gas taken from the path's start, the film relaxes to a form 0.11 eV over its first, so energies over the bare film may be too high by as much, and the barrier off by as much."]}}, {"cell": 4, "atoms_M_and_X": [14, 112], "chosen_for": "being typical", "outcome": "The path has 2 saddles. The barrier counts from another minimum of the molecule's, which lies 0.35 eV under the path's start. With the rest of the film held, the reacting atoms have no unstable vibration at the top, so their softest stands in for it, and any rate is rougher.", "over_the_free_gas_and_the_bare_film_eV": {"before the top": {"r²SCAN+rVV10": -0.12, "r²SCAN": 0.17, "rev-vdW-DF2": 0.0, "PBE0-D3(BJ)": -0.19}, "top": {"r²SCAN+rVV10": 1.86, "r²SCAN": 2.17, "rev-vdW-DF2": 1.9, "PBE0-D3(BJ)": 1.77}, "products": {"r²SCAN+rVV10": -0.43, "r²SCAN": -0.25, "rev-vdW-DF2": -0.3, "PBE0-D3(BJ)": -0.41}}, "barrier_eV": {"r²SCAN+rVV10": 1.98, "r²SCAN": 2.0, "rev-vdW-DF2": 1.9, "PBE0-D3(BJ)": 1.96}, "r²SCAN+rVV10": {"zero-point_energies_to_add_eV": {"before the top": 0.11, "top": 0.13, "products": -0.15}, "each_step's_start,_saddle_and_end_over_the_path's_start,_at_the_search's_settings,_eV": [[0.0, 1.62, 1.07], [1.07, 1.53, -0.18]], "bare_film": {"M's_neighbours_Å": "H 1.48, N 1.71, N 1.75, N 1.75", "X's_neighbours_Å": "Si 1.48", "distances_Å": {"M–X": 1.48}, "Bader_charges": {"M": 2.98, "X": -0.67}, "gap_at_Γ_eV": {"r²SCAN+rVV10": 4.0, "PBE0-D3(BJ)": 5.73}}, "before the top": {"distances_Å": {"M–X": 1.48, "M–Y": 3.52, "Y–H": 1.02, "X–H": 2.7}, "Bader_charges": {"M": 2.98, "X": -0.67, "Y": -1.31, "H": 0.41}, "Y's_neighbours_Å": "H 1.02, H 1.02, H 1.03", "gap_at_Γ_eV": {"r²SCAN+rVV10": 4.05, "PBE0-D3(BJ)": 5.84}}, "top": {"distances_Å": {"M–X": 1.97, "M–Y": 1.8, "Y–H": 1.04, "X–H": 2.07}, "Bader_charges": {"M": 3.05, "X": -0.44, "Y": -1.57, "H": 0.49}, "gap_at_Γ_eV": {"r²SCAN+rVV10": 3.61, "PBE0-D3(BJ)": 5.24}}, "products": {"distances_Å": {"M–Y": 1.69}, "Bader_charges": {"M": 3.11, "Y": -1.67}, "Y's_neighbours_Å": "H 1.01, H 1.02, Si 1.69", "gap_at_Γ_eV": {"r²SCAN+rVV10": 3.98, "PBE0-D3(BJ)": 5.71}}, "atoms_about_M_at_the_top_Å": "Si(M) 0.00 0.00 0.00; N 1.53 0.43 0.69; N 0.06 0.09 -1.73; N -0.09 -1.71 0.45; N(Y) -1.69 0.28 0.54; H(X) -0.21 1.96 0.05; H -2.23 0.35 -0.37; H -2.08 -0.52 1.06; H(H) -1.87 1.18 1.03; H -0.58 2.44 -0.68; Si 1.44 -0.93 -2.14; Si 1.51 0.48 2.42; Si 2.75 0.99 -0.38; Si -1.14 1.22 -2.53; H 1.38 2.59 -1.37; N 0.47 1.91 2.74; N -2.75 0.64 -1.99; N -1.00 2.80 -1.93; N 2.37 2.50 -1.12; Si -1.19 1.94 3.43; N -2.56 2.38 2.27; H 1.25 4.41 0.28; N -3.76 -0.06 2.68; N -4.53 1.16 0.25; Si -4.08 1.47 1.97", "rates": {"25 °C": {"log10_prefactor_per_s": 12.0, "log10_rate_once_there_per_s": -21.5, "log10_rate_at_1_bar_per_s": -28.9, "its_range_over_the_methods": [-34.1, -27.3], "free_energy_of_reaction_eV": -0.43}, "400 °C": {"log10_prefactor_per_s": 11.8, "log10_rate_once_there_per_s": -3.0, "log10_rate_at_1_bar_per_s": -10.7, "its_range_over_the_methods": [-13.0, -10.0], "free_energy_of_reaction_eV": -0.29}, "900 °C": {"log10_prefactor_per_s": 11.6, "log10_rate_once_there_per_s": 3.1, "log10_rate_at_1_bar_per_s": -4.5, "its_range_over_the_methods": [-5.8, -4.0], "free_energy_of_reaction_eV": -0.16}}}}, {"cell": 5, "atoms_M_and_X": [11, 114], "chosen_for": "a low top", "outcome": "The path has 2 saddles. With the rest of the film held, the reacting atoms have no unstable vibration at the top, so their softest stands in for it, and any rate is rougher.", "over_the_free_gas_and_the_bare_film_eV": {"before the top": {"r²SCAN+rVV10": 0.27, "r²SCAN": 0.57, "rev-vdW-DF2": 0.24, "PBE0-D3(BJ)": 0.22}, "top": {"r²SCAN+rVV10": 0.92, "r²SCAN": 1.22, "rev-vdW-DF2": 0.88, "PBE0-D3(BJ)": 0.91}, "products": {"r²SCAN+rVV10": -0.77, "r²SCAN": -0.6, "rev-vdW-DF2": -0.69, "PBE0-D3(BJ)": -0.73}}, "barrier_eV": {"r²SCAN+rVV10": 0.65, "r²SCAN": 0.65, "rev-vdW-DF2": 0.64, "PBE0-D3(BJ)": 0.69}, "r²SCAN+rVV10": {"zero-point_energies_to_add_eV": {"before the top": 0.14, "top": 0.09, "products": -0.18}, "each_step's_start,_saddle_and_end_over_the_path's_start,_at_the_search's_settings,_eV": [[0.0, 0.63, -0.89], [-0.89, 0.09, -1.2]], "bare_film": {"M's_neighbours_Å": "H 1.48, N 1.72, N 1.73, N 1.75", "X's_neighbours_Å": "Si 1.48", "distances_Å": {"M–X": 1.48}, "Bader_charges": {"M": 3.0, "X": -0.68}, "gap_at_Γ_eV": {"r²SCAN+rVV10": 3.54, "PBE0-D3(BJ)": 5.2}}, "before the top": {"distances_Å": {"M–X": 1.53, "M–Y": 2.02, "Y–H": 1.02, "X–H": 2.16}, "Bader_charges": {"M": 3.01, "X": -0.68, "Y": -1.4, "H": 0.44}, "Y's_neighbours_Å": "H 1.02, H 1.02, H 1.04, Si 2.02", "gap_at_Γ_eV": {"r²SCAN+rVV10": 3.46, "PBE0-D3(BJ)": 5.12}}, "top": {"distances_Å": {"M–X": 1.96, "M–Y": 1.88, "Y–H": 1.02, "X–H": 2.05}, "Bader_charges": {"M": 3.01, "X": -0.46, "Y": -1.48, "H": 0.46}, "gap_at_Γ_eV": {"r²SCAN+rVV10": 3.51, "PBE0-D3(BJ)": 5.17}}, "products": {"distances_Å": {"M–Y": 1.71}, "Bader_charges": {"M": 3.11, "Y": -1.69}, "Y's_neighbours_Å": "H 1.01, H 1.02, Si 1.71", "gap_at_Γ_eV": {"r²SCAN+rVV10": 3.51, "PBE0-D3(BJ)": 5.18}}, "atoms_about_M_at_the_top_Å": "Si(M) 0.00 0.00 0.00; N -1.16 1.31 0.03; N -0.18 -1.12 1.33; N -0.51 -1.05 -1.33; N(Y) 1.35 0.73 -1.09; H(X) 1.41 0.67 1.18; H 2.04 -0.07 -1.26; H(H) 1.81 1.53 -0.64; H 0.99 1.02 -2.01; H 2.04 -0.09 1.49; Si -1.49 -0.17 -2.48; Si -2.25 1.23 1.43; Si 1.10 -2.27 1.61; Si -0.64 -0.56 2.92; N 2.51 -1.29 1.78; H 0.81 3.37 0.92; N 3.02 -1.46 -1.45; H 3.48 1.60 -2.30; H 2.52 3.57 -0.95", "rates": {"25 °C": {"log10_prefactor_per_s": 13.3, "log10_rate_once_there_per_s": 2.3, "log10_rate_at_1_bar_per_s": -12.2, "its_range_over_the_methods": [-17.4, -11.5], "free_energy_of_reaction_eV": -0.8}, "400 °C": {"log10_prefactor_per_s": 12.8, "log10_rate_once_there_per_s": 7.9, "log10_rate_at_1_bar_per_s": -3.1, "its_range_over_the_methods": [-5.4, -2.8], "free_energy_of_reaction_eV": -0.69}, "900 °C": {"log10_prefactor_per_s": 12.6, "log10_rate_once_there_per_s": 9.8, "log10_rate_at_1_bar_per_s": 0.1, "its_range_over_the_methods": [-1.2, 0.3], "free_energy_of_reaction_eV": -0.6}}}}, {"cell": 5, "atoms_M_and_X": [16, 110], "chosen_for": "a low top", "outcome": "The path has one saddle. The barrier counts from another minimum of the molecule's, which lies 0.63 eV under the path's start.", "over_the_free_gas_and_the_bare_film_eV": {"before the top": {"r²SCAN+rVV10": -0.66, "r²SCAN": -0.41, "rev-vdW-DF2": -0.64, "PBE0-D3(BJ)": -0.69}, "top": {"r²SCAN+rVV10": 0.77, "r²SCAN": 1.07, "rev-vdW-DF2": 0.78, "PBE0-D3(BJ)": 0.77}, "products": {"r²SCAN+rVV10": -0.91, "r²SCAN": -0.76, "rev-vdW-DF2": -0.87, "PBE0-D3(BJ)": -0.82}}, "barrier_eV": {"r²SCAN+rVV10": 1.43, "r²SCAN": 1.48, "rev-vdW-DF2": 1.42, "PBE0-D3(BJ)": 1.45}, "r²SCAN+rVV10": {"zero-point_energies_to_add_eV": {"before the top": 0.07, "top": 0.0, "products": -0.17}, "top's_imaginary_wavenumber_with_the_rest_of_the_film_held_per_cm": 367, "bare_film": {"M's_neighbours_Å": "H 1.48, N 1.78, N 1.81, N 1.82", "X's_neighbours_Å": "Si 1.48", "distances_Å": {"M–X": 1.48}, "Bader_charges": {"M": 2.96, "X": -0.66}, "gap_at_Γ_eV": {"r²SCAN+rVV10": 3.54, "PBE0-D3(BJ)": 5.2}}, "before the top": {"distances_Å": {"M–X": 1.47, "M–Y": 3.91, "Y–H": 1.02, "X–H": 2.45}, "Bader_charges": {"M": 2.96, "X": -0.67, "Y": -1.22, "H": 0.4}, "Y's_neighbours_Å": "H 1.02, H 1.02, H 1.02", "gap_at_Γ_eV": {"r²SCAN+rVV10": 3.51, "PBE0-D3(BJ)": 5.19}}, "top": {"distances_Å": {"M–X": 2.38, "M–Y": 1.86, "Y–H": 1.06, "X–H": 1.68}, "Bader_charges": {"M": 3.02, "X": -0.6, "Y": -1.48, "H": 0.5}, "gap_at_Γ_eV": {"r²SCAN+rVV10": 3.17, "PBE0-D3(BJ)": 4.65}}, "products": {"distances_Å": {"M–Y": 1.72}, "Bader_charges": {"M": 3.07, "Y": -1.61}, "Y's_neighbours_Å": "H 1.02, H 1.02, Si 1.72", "gap_at_Γ_eV": {"r²SCAN+rVV10": 3.53, "PBE0-D3(BJ)": 5.21}}, "atoms_about_M_at_the_top_Å": "Si(M) 0.00 0.00 0.00; N -0.01 -0.79 1.58; N -0.64 1.57 -0.60; N -0.67 -1.31 -1.06; N(Y) 1.78 -0.04 -0.52; H(H) 2.16 0.63 0.20; H -0.27 -0.13 2.32; H(X) 1.30 1.37 1.45; H 2.19 -0.97 -0.41; H 1.96 0.30 -1.47; H 1.54 2.71 0.86; H 1.63 -0.08 3.32; N 1.21 3.60 0.38; H 0.84 3.60 2.69; H 4.72 1.24 0.41; N 4.41 2.20 0.53; H 2.91 3.26 2.38", "rates": {"25 °C": {"log10_prefactor_per_s": 13.0, "log10_rate_once_there_per_s": -11.1, "log10_rate_at_1_bar_per_s": -11.1, "its_range_over_the_methods": [-12.9, -11.0], "free_energy_of_reaction_eV": -0.94}, "400 °C": {"log10_prefactor_per_s": 12.2, "log10_rate_once_there_per_s": 1.5, "log10_rate_at_1_bar_per_s": -0.6, "its_range_over_the_methods": [-2.8, -0.6], "free_energy_of_reaction_eV": -0.83}, "900 °C": {"log10_prefactor_per_s": 11.9, "log10_rate_once_there_per_s": 5.8, "log10_rate_at_1_bar_per_s": 2.1, "its_range_over_the_methods": [0.8, 2.1], "free_energy_of_reaction_eV": -0.75}}}}, {"cell": 5, "atoms_M_and_X": [30, 111], "chosen_for": "being typical", "outcome": "The path has one saddle.", "over_the_free_gas_and_the_bare_film_eV": {"before the top": {"r²SCAN+rVV10": -0.77, "r²SCAN": -0.52, "rev-vdW-DF2": -0.73, "PBE0-D3(BJ)": -0.79}, "top": {"r²SCAN+rVV10": 1.88, "r²SCAN": 2.15, "rev-vdW-DF2": 1.84, "PBE0-D3(BJ)": 1.91}, "products": {"r²SCAN+rVV10": -0.44, "r²SCAN": -0.29, "rev-vdW-DF2": -0.37, "PBE0-D3(BJ)": -0.39}}, "barrier_eV": {"r²SCAN+rVV10": 2.65, "r²SCAN": 2.67, "rev-vdW-DF2": 2.57, "PBE0-D3(BJ)": 2.7}, "r²SCAN+rVV10": {"zero-point_energies_to_add_eV": {"before the top": 0.07, "top": -0.06, "products": -0.18}, "top's_imaginary_wavenumber_with_the_rest_of_the_film_held_per_cm": 1421, "bare_film": {"M's_neighbours_Å": "H 1.46, N 1.74, N 1.78, N 1.81", "X's_neighbours_Å": "Si 1.46", "distances_Å": {"M–X": 1.46}, "Bader_charges": {"M": 2.92, "X": -0.64}, "gap_at_Γ_eV": {"r²SCAN+rVV10": 3.54, "PBE0-D3(BJ)": 5.2}}, "before the top": {"distances_Å": {"M–X": 1.47, "M–Y": 3.41, "Y–H": 1.02, "X–H": 2.93}, "Bader_charges": {"M": 2.92, "X": -0.64, "Y": -1.22, "H": 0.42}, "Y's_neighbours_Å": "H 1.02, H 1.02, H 1.02", "gap_at_Γ_eV": {"r²SCAN+rVV10": 3.53, "PBE0-D3(BJ)": 5.2}}, "top": {"distances_Å": {"M–X": 1.83, "M–Y": 1.86, "Y–H": 1.31, "X–H": 1.01}, "Bader_charges": {"M": 2.99, "X": -0.48, "Y": -1.5, "H": 0.36}, "gap_at_Γ_eV": {"r²SCAN+rVV10": 3.48, "PBE0-D3(BJ)": 5.16}}, "products": {"distances_Å": {"M–Y": 1.67}, "Bader_charges": {"M": 3.08, "Y": -1.72}, "Y's_neighbours_Å": "H 1.01, H 1.02, Si 1.67", "gap_at_Γ_eV": {"r²SCAN+rVV10": 3.51, "PBE0-D3(BJ)": 5.18}}, "atoms_about_M_at_the_top_Å": "Si(M) 0.00 0.00 0.00; N 0.60 0.25 -1.64; N -1.61 -0.01 -0.82; H(X) 0.76 0.09 1.66; N(Y) 0.12 1.78 0.52; H(H) 0.82 1.04 1.35; N 0.18 -1.84 0.42; H -1.81 0.98 -0.95; H -0.55 2.09 1.24; H 2.42 -0.05 0.59; H 0.29 2.49 -0.19; Si -0.79 -0.77 -2.49; Si 1.02 -2.48 -0.98; N -1.51 -1.10 2.44; Si -0.33 -2.41 2.09; N -1.41 1.77 3.06; Si -1.34 0.12 3.71; H 2.85 -1.43 2.52", "rates": {"25 °C": {"log10_prefactor_per_s": 13.9, "log10_rate_once_there_per_s": -30.9, "log10_rate_at_1_bar_per_s": -30.9, "its_range_over_the_methods": [-31.8, -29.5], "free_energy_of_reaction_eV": -0.48}, "400 °C": {"log10_prefactor_per_s": 12.4, "log10_rate_once_there_per_s": -7.4, "log10_rate_at_1_bar_per_s": -8.6, "its_range_over_the_methods": [-10.6, -8.3], "free_energy_of_reaction_eV": -0.39}, "900 °C": {"log10_prefactor_per_s": 12.0, "log10_rate_once_there_per_s": 0.6, "log10_rate_at_1_bar_per_s": -2.6, "its_range_over_the_methods": [-3.7, -2.4], "free_energy_of_reaction_eV": -0.31}}}}, {"cell": 5, "atoms_M_and_X": [37, 109], "chosen_for": "low products", "outcome": "The path has one saddle.", "over_the_free_gas_and_the_bare_film_eV": {"before the top": {"r²SCAN+rVV10": -0.69, "r²SCAN": -0.46, "rev-vdW-DF2": -0.68, "PBE0-D3(BJ)": -0.7}, "top": {"r²SCAN+rVV10": 1.97, "r²SCAN": 2.25, "rev-vdW-DF2": 1.94, "PBE0-D3(BJ)": 1.95}, "products": {"r²SCAN+rVV10": -0.93, "r²SCAN": -0.75, "rev-vdW-DF2": -0.9, "PBE0-D3(BJ)": -0.87}}, "barrier_eV": {"r²SCAN+rVV10": 2.66, "r²SCAN": 2.71, "rev-vdW-DF2": 2.62, "PBE0-D3(BJ)": 2.65}, "r²SCAN+rVV10": {"zero-point_energies_to_add_eV": {"before the top": 0.05, "top": -0.04, "products": -0.13}, "top's_imaginary_wavenumber_with_the_rest_of_the_film_held_per_cm": 1249, "bare_film": {"M's_neighbours_Å": "H 1.49, N 1.75, N 1.75, N 1.77", "X's_neighbours_Å": "Si 1.49", "distances_Å": {"M–X": 1.49}, "Bader_charges": {"M": 2.99, "X": -0.68}, "gap_at_Γ_eV": {"r²SCAN+rVV10": 3.54, "PBE0-D3(BJ)": 5.2}}, "before the top": {"distances_Å": {"M–X": 1.49, "M–Y": 6.67, "Y–H": 1.02, "X–H": 5.48}, "Bader_charges": {"M": 2.99, "X": -0.68, "Y": -1.22, "H": 0.42}, "Y's_neighbours_Å": "H 1.02, H 1.02, H 1.02", "gap_at_Γ_eV": {"r²SCAN+rVV10": 3.54, "PBE0-D3(BJ)": 5.21}}, "top": {"distances_Å": {"M–X": 1.8, "M–Y": 1.9, "Y–H": 1.32, "X–H": 0.98}, "Bader_charges": {"M": 3.05, "X": -0.48, "Y": -1.49, "H": 0.35}, "gap_at_Γ_eV": {"r²SCAN+rVV10": 3.5, "PBE0-D3(BJ)": 5.17}}, "products": {"distances_Å": {"M–Y": 1.81}, "Bader_charges": {"M": 3.08, "Y": -1.66}, "Y's_neighbours_Å": "H 1.03, H 1.03, Si 1.81, Si 2.05", "other_bonds_changed": {"made": {"Si–N(Y)": 1}}, "gap_at_Γ_eV": {"r²SCAN+rVV10": 3.65, "PBE0-D3(BJ)": 5.32}}, "atoms_about_M_at_the_top_Å": "Si(M) 0.00 0.00 0.00; N 1.58 -0.25 0.77; N 0.10 1.19 -1.35; H(X) -0.79 -0.93 1.32; N -0.77 -1.37 -0.89; H(H) -0.96 0.00 1.60; N(Y) -0.69 1.25 1.25; H 0.08 1.65 1.80; H -1.33 1.99 0.98; Si -1.48 1.30 -2.15; H 1.27 -2.66 0.16; Si 1.67 -1.42 2.05; H -0.39 -1.26 2.93; Si -2.29 -2.22 -0.62; N 1.18 -2.82 1.16; Si -3.44 0.11 0.29; N 0.55 -1.19 3.32; N -3.17 -1.61 0.78; H -3.31 1.04 1.41", "rates": {"25 °C": {"log10_prefactor_per_s": 12.6, "log10_rate_once_there_per_s": -32.3, "log10_rate_at_1_bar_per_s": -32.3, "its_range_over_the_methods": [-33.2, -31.7], "free_energy_of_reaction_eV": -0.89}, "400 °C": {"log10_prefactor_per_s": 11.4, "log10_rate_once_there_per_s": -8.5, "log10_rate_at_1_bar_per_s": -9.5, "its_range_over_the_methods": [-11.6, -9.3], "free_energy_of_reaction_eV": -0.73}, "900 °C": {"log10_prefactor_per_s": 11.1, "log10_rate_once_there_per_s": -0.3, "log10_rate_at_1_bar_per_s": -3.1, "its_range_over_the_methods": [-4.3, -3.0], "free_energy_of_reaction_eV": -0.57}}}}], "run_times": ["r²SCAN+rVV10 relaxation of the film alone, in VASP, 5 runs (132 atoms): 137 to 334 s each on 16 vCPUs (AMD EPYC, Intel Xeon).", "a search for the reaction's paths with the learned potential PET-MAD and D3(BJ), 5 runs (136 atoms): 2,346 to 7,630 s each on 8 vCPUs (AMD EPYC).", "r²SCAN+rVV10 search for the saddle and its two sides, in VASP, with the learned potential PET-MAD choosing the steps, 6 runs (136 atoms): 1,564 to 4,370 s each on 16 vCPUs (AMD EPYC).", "r²SCAN+rVV10 relaxation of the products, in VASP, with the learned potential PET-MAD choosing the steps, 12 runs (134 atoms): 146 to 450 s each on 16 vCPUs (AMD EPYC, Intel Xeon).", "single points in r²SCAN+rVV10, then rev-vdW-DF2, then r²SCAN, then PBE0-D3(BJ), in VASP, 23 runs (2 to 136 atoms): 162 to 1,642 s each on 16 vCPUs (AMD EPYC, Intel Xeon).", "r²SCAN+rVV10 vibrations of the reacting atoms, by finite differences, in VASP, 24 runs (132 to 136 atoms): 490 to 2,394 s each on 16 vCPUs (AMD EPYC, Intel Xeon).", "r²SCAN+rVV10 single points with no spin, opposed spins and as a triplet, in VASP, 12 runs (134 to 136 atoms): 454 to 2,147 s each on 16 vCPUs (AMD EPYC, Intel Xeon).", "r²SCAN+rVV10 relaxation of the film once the gas is taken out, in VASP, with the learned potential PET-MAD choosing the steps, 6 runs (132 atoms): 188 to 604 s each on 16 vCPUs (AMD EPYC, Intel Xeon).", "r²SCAN+rVV10 relaxation and vibrations of the free gas, in VASP, 2 runs (2 to 4 atoms): 198 to 650 s each on 16 vCPUs (AMD EPYC, Intel Xeon)."]}